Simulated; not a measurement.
{"formula": "AgAuIn2O4", "space_group": "P-6m2", "property": "point defect", "of": {"defect": "interstitial O"}, "method": {"name": "HSE06 supercell at one k-point, with the atoms held where r²SCAN left them after a search in PBEsol, and corrected for its size", "program": "VASP 6.6.1, with our DFT code for the band gap and the permittivities, and pydefect 0.10.1 for the correction", "known_error": "This sort of defect wasn't checked systematically, but donors' levels deeper than 0.1 eV were 0.3 eV from measured ones on average, and anion vacancies' 0.5 eV; those tests had no host whose gap r²SCAN closes."}, "notes": ["Charges from 0 to −2 were calculated, in a supercell of 72 atoms whose images lie 9.9 Å apart. There, at one mean-value k-point, away from Γ, VASP relaxed nine defect structures with PBEsol, and then, with r²SCAN, the best at each charge that the defect held. A relaxation stops, often at its first step in the second functional, once it is predicted to gain under 4 meV more in the first or 8 meV in the second, and that gain is counted. One that runs out of steps may have up to 50 meV left. The size correction (after Kumagai and Oba) uses a static permittivity of 7.4 to 8.8 by axis, from our DFT code's perturbation theory with r²SCAN. That functional gives this crystal next to no gap, so the permittivity is a rough one, from a coarse k-mesh that avoids the points of high symmetry, and with the response to a field in HSE06.", "Each charge's spin was chosen at a k-point that splits degenerate levels, and in PBEsol unless another came close there, so a higher one may be the true one. Only its likeliest places were calculated, so a lower one may have been missed. Only the nearest neighbours are listed, so longer bonds may be left out.", "The remaining notes are on the crystal's structure and ground state.", "r²SCAN puts Cu's and Ag's filled d levels too high, so such a compound's gap is typically 0.8 to 1.5 eV too narrow, and can close."], "caution": "Some of these results are doubtful; see the notes after them.", "structure": {"cell": {"a": 3.301, "c": 12.506}, "sites": [["Ag", "1a", 0, 0, 0], ["Au", "1d", "1/3", "2/3", 0.5], ["In", "2i", "2/3", "1/3", 0.2519], ["O", "2g", 0, 0, 0.1667], ["O", "2h", "1/3", "2/3", 0.336]], "relaxed_in": "r²SCAN", "starting_structure": "a calculated one from the Open Quantum Materials Database"}, "values": {"host_band_gap_eV": 0.73, "stable_charges": [0, -1], "further_charges_may_be_stable": true, "transition_levels": [{"charges": "0/-1", "above_valence_band_eV": 0.12, "below_conduction_band_eV": 0.61}]}, "ground_state": {"method": "r²SCAN", "program": "our DFT code", "energy_above_hull_meV_per_atom": 19, "magnetic_order": "none"}, "notes_on_the_results": {"notes": ["VASP then ran HSE06 on two of the defect's structures and on the perfect cell, with the atoms held. Those are the states that were stable in r²SCAN or might become so, and the hybrid hasn't tested any other charge. The valence-band top is the perfect cell's highest level, moved by r²SCAN's step from its k-point to the true top, and the gap of 0.7 eV is HSE06's by our DFT code. Spin–orbit coupling is left out, and may narrow that gap by up to a few tenths of an eV.", "As the Fermi level rises through the gap, the defect's charge goes from 0 to −1. (0/−1) lies 0.12 eV above the valence-band top and 0.61 eV below the conduction-band bottom. No positive state was found to be stable in the gap.", "Counting from the valence-band top, the study from r²SCAN's energies, in the same gap, has (0/−1) at 0.51 eV.", "At a charge of −1, with one unpaired electron and 46% of the atoms' spin on one O, it has 3 Ag at 2.14 to 2.39 Å and 1 In at 2.26 Å. At a charge of 0, it has 2 Ag at 2.05 Å and 1 In at 2.39 Å.", "No run was made at a positive charge, since the search stops where PBEsol shows no level of the defect's own for more holes, so such a state isn't ruled out.", "In r²SCAN the crystal's bands meet or nearly do, so its step to the valence-band top is rough.", "The remaining notes are on the crystal's structure and ground state.", "Spin–orbit coupling takes the ground state's density of states at the Fermi level from 0.02 to 0.11 per eV per atom."]}, "run_times": {"this_property": ["Our DFT code, r²SCAN single point (8 atoms, 98 k-points): 6 s on 4 vCPUs (AMD EPYC).", "Our DFT code, HSE06 single point with band energies (8 atoms, 192 k-points, bands at 4 k-points): 58 s on 16 vCPUs (AMD EPYC).", "Our DFT code, HSE06 single point (8 atoms, 192 k-points): 23 s on 16 vCPUs (AMD EPYC).", "Our DFT code, r²SCAN single point with band energies (8 atoms, 243 k-points, bands at 4 k-points): 11 s on 4 vCPUs (AMD EPYC).", "Our DFT code, r²SCAN DFPT permittivity and Born charges with their ground state (8 atoms, 98 k-points): 4.7 min on 4 vCPUs (AMD EPYC).", "Our DFT code, HSE06 DFPT permittivity and Born charges with their ground state (8 atoms, 98 k-points): 16 min on 16 vCPUs (AMD EPYC).", "Our DFT code, r²SCAN DFPT Γ-point phonons with their ground state (8 atoms, 98 k-points): 22 min on 4 vCPUs (AMD EPYC).", "pydefect, finite-size charge corrections, 7 runs: 2 to 4 s each on 4 vCPUs, summing to 19 s.", "Its runs, timed or not, include those on the perfect crystal, and the semilocal search for the defect's structures."]}}